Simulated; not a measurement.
{"formula": "AgTaS3", "space_group": "Cmcm", "property": "point defect", "of": {"defect": "interstitial H"}, "method": {"name": "r²SCAN supercell at one k-point, searched from several starting structures in PBEsol, corrected for its size, and set against HSE06's band edges", "program": "VASP 6.6.1, with our DFT code for the band edges and the permittivity, and pydefect 0.10.1 for the correction", "known_error": "Hydrogen's levels were 0.07 eV from measured ones on average in eight semiconductors; formation energies were 0.5 eV off for Schottky and Frenkel pairs, nearly all in halides, and a like calculation of neutral oxygen vacancies was 0.8 eV off; those tests had no host whose gap r²SCAN closes."}, "notes": ["Charges from +1 to −1 were calculated, in a supercell of 50 atoms whose images lie 10.3 Å apart. There, at one mean-value k-point, away from Γ, VASP relaxed twelve defect structures with PBEsol, and then, with r²SCAN, the best at each charge that the defect held. A relaxation stops, often at its first step in the second functional, once it is predicted to gain under 4 meV more in the first or 8 meV in the second, and that gain is counted. One that runs out of steps may have up to 50 meV left. The size correction (after Kumagai and Oba) uses a static permittivity of 12 to 20 by axis, from our DFT code's perturbation theory with r²SCAN. That functional gives this crystal next to no gap, so the permittivity is a rough one, from a coarse k-mesh that avoids the points of high symmetry, and with the response to a field in HSE06.", "H₂ is taken as no richer than at 1000 K and 1 bar, and all else is at 0 K. Steam and hydrogen's other gaseous compounds are counted only as solids at 0 K, so in a crystal that hydrogen reduces easily the true formation energy is higher.", "The values leave out spin–orbit coupling.", "The remaining notes are on the crystal's structure and ground state.", "A real form can lie above another if it is made at high pressure or temperature. DFT can also misrank two forms, as r²SCAN puts rutile above anatase, and hcp Co above bcc.", "r²SCAN puts Cu's and Ag's filled d levels too high, so such a compound's gap is typically 0.6 to 1.1 eV too narrow, and can close."], "caution": "Some of these results are doubtful; see the notes after them.", "structure": {"cell": {"a": 3.387, "b": 14.139, "c": 7.781}, "sites": [["Ag", "4a", 0, 0, 0], ["Ta", "4c", 0, 0.2627, 0.25], ["S", "4c", 0, 0.8962, 0.25], ["S", "8f", 0, 0.3266, 0.5707]], "relaxed_in": "r²SCAN", "starting_structure": "a measured one from the Crystallography Open Database"}, "values": {"host_band_gap_eV": 0.39, "stable_charges": [1, 0], "transition_levels": [{"charges": "+1/0", "above_valence_band_eV": 0.36, "below_conduction_band_eV": 0.03, "kind": "shallow donor"}], "formation_energy_with_fermi_level_at_valence_band_top_eV": {"+1": 1.02, "0": 1.38, "-1": 2.43}, "formation_energy_with_fermi_level_in_mid_gap_eV": 1.22, "growth_for_these_energies": {"favours_the_defect": "most", "chemical_potentials_from_elements_at_0_K_eV": {"H": -0.71}, "in_equilibrium_with": ["H₂ gas at 1000 K and 1 bar"]}}, "ground_state": {"method": "r²SCAN", "program": "our DFT code", "energy_above_hull_meV_per_atom": 11, "magnetic_order": "none"}, "notes_on_the_results": {"notes": ["Aligned by the mean electrostatic potential, HSE06's valence-band top lies 0.32 eV below r²SCAN's, and its conduction-band bottom 0.07 eV above r²SCAN's, whose gap is 0.00 eV with the supercell's settings. Since its bands meet or nearly do, r²SCAN's edges needn't be the same states as HSE06's, so whatever rests on them is rough. Unless it is said below, a deep level stays put while those edges move, so its depth changes by that edge's shift.", "The level (+1/0) is shallow: no deeper state of its electron was found by a search that began in PBEsol, and a hydrogen-like model with a calculated band mass of 0.47 free-electron masses binds it by roughly 0.027 eV. No negative state was found to be stable in the gap (though the crossing (+1/−1) lies only 0.32 eV inside the conduction band).", "At a charge of +1, it has 1 S at 1.35 Å.", "At a charge of −1 it or the atoms near it can rearrange, but the best such structure that was found misses being stable by 0.66 eV where it comes nearest: it has 1 S at 1.38 Å.", "Only its likeliest places were calculated, so a lower one may have been missed. With so narrow a gap in r²SCAN the bands are far from parabolic, so the band mass is rough, and so is a shallow level's depth. Only the nearest neighbours are listed, so longer bonds may be left out.", "The remaining notes are on the crystal's structure and ground state.", "The crystal lies 11 meV per atom above another structure of this formula, one from our own calculations in space group P-1."]}, "run_times": {"this_property": ["Our DFT code, r²SCAN single point (10 atoms, 60 k-points): 10 s on 4 vCPUs (Intel Xeon).", "Our DFT code, HSE06 single point with band energies, 2 runs (10 atoms, 80 k-points): 31 s (bands at 1 k-point) and 58 s (bands at 6 k-points) on 16 vCPUs (AMD EPYC).", "Our DFT code, HSE06 single point (10 atoms, 80 k-points): 23 s on 16 vCPUs (AMD EPYC).", "Our DFT code, r²SCAN single point with band energies (10 atoms, 108 k-points, bands at 4 k-points): 14 s on 4 vCPUs (Intel Xeon).", "Our DFT code, r²SCAN DFPT permittivity and Born charges with their ground state, stopped by an error (10 atoms, 60 k-points): 3.4 min on 16 vCPUs (Intel Xeon).", "Our DFT code, HSE06 DFPT permittivity and Born charges with their ground state (10 atoms, 60 k-points): 7.6 min on 32 vCPUs (AMD EPYC).", "Our DFT code, r²SCAN DFPT Γ-point phonons with their ground state (10 atoms, 60 k-points): 8.9 min on 16 vCPUs (Intel Xeon).", "pydefect, finite-size charge corrections, 12 runs: 2 s each on 4 vCPUs, summing to 24 s.", "Its runs, timed or not, include those on the perfect crystal, and any on an element, but not those behind its hull of competing phases."]}}